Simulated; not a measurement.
{"formula": "CsNiRhBr6", "space_group": "P312", "property": "refractive index and optical absorption", "method": {"name": "r²SCAN+U+rVV10 by independent particles, moved to HSE06's gap, without excitons, local fields, phonons or spin–orbit coupling", "program": "dft", "known_error": "We have no test on magnets, and in our tests on 54 other crystals with direct gaps over 1.2 eV, it missed the refractive index measured below the gap by 3% on average."}, "notes": ["In a magnet one shift for all transitions is crude, and those within an ion's own shell, which colour many such crystals, are missing.", "The onsets share the error of HSE06's gap. In our tests on 44 magnetic insulators of 3d metals, HSE06 missed the measured gap, mostly an edge of absorption, by 0.7 eV on average, and was usually too wide.", "Coordinates of k are in the reciprocal axes of the conventional cell.", "The remaining notes are on the crystal's structure and ground state.", "In our tests on five chlorides and bromides, the gap in r²SCAN with a U was up to 1.5 eV too narrow.", "r²SCAN+U+rVV10 can choose the wrong magnetic order, or give one to a crystal that really has none."], "caution": "The crystal's structure or ground state is in some doubt; see the notes after the results.", "values": {"refractive_index_at_long_wavelengths": 1.99, "electronic_permittivity": 3.94, "refractive_index_at_589_nm": 2.09, "refractive_index_at_589_nm_by_polarisation": {"across c": 2.13, "along c": 2.01}, "birefringence_at_long_wavelengths": 0.079, "birefringence_at_589_nm": 0.118, "abbe_number": 10, "onset_of_direct_absorption_at_1_per_μm_eV": 3.13, "onset_above_band_gap_eV": 0.05, "onset_of_direct_absorption_at_10_per_μm_eV": 3.18, "direct_absorption_at_589_nm_per_μm": 0, "efficiency_of_an_ideal_solar_cell_0.5_μm_thick_by_direct_absorption_percent": 3.2}, "structure": {"cell": {"a": 6.469, "c": 8.212}, "sites": [["Cs", "1a", 0, 0, 0], ["Ni", "1d", "1/3", "2/3", 0.5], ["Rh", "1f", "2/3", "1/3", 0.5], ["Br", "6l", 0.3628, 0.0069, 0.3268]], "relaxed_in": "r²SCAN+U+rVV10 (U = 2.4 eV on Ni)", "starting_structure": "a calculated one from the Alexandria database"}, "ground_state": {"method": "r²SCAN+U+rVV10", "program": "dft", "energy_above_hull_meV_per_atom": 63, "magnetic_order": "ferromagnetic", "kind_of_order_is_decided_in_this_method": false}, "notes_on_the_results": {"notes": ["Every transition is moved up by 1.11 eV, which makes the least direct gap 3.13 eV, as in HSE06. The band gap in HSE06 is 3.09 eV, and without a phonon or the flip of a spin nothing is absorbed between the two.", "The transition across r²SCAN+U+rVV10's least direct gap, at a point near k = (0.24, 0.22, 0.29), is weak: its Kane energy 2|p|²/m is 0.12 eV, as a mean over polarisations (0.16 across c and 0.02 along c). That is summed over the 2 transitions within about 0.03 eV of the lowest. The first transition at that point whose mean Kane energy is 1 eV or more lies 1.61 eV higher. But absorption is strong just above that gap, so the transition across the least direct gap doesn't describe the edge.", "Up to 10 eV, the mean ε₂, smoothed by 0.1 eV, has peaks of 2.5 at 3.3 eV, 5.2 at 4.7 eV, 3.8 at 5.6 eV and 2.0 at 7.0 eV.", "Sunlight (AM1.5G) offers 1.4 mA/cm² above the band gap of 3.09 eV, of which a film 500 nm thick on a mirror, with no reflection at its front, absorbs 1.2. With only the radiative loss of a perfect absorber with that gap, a film's efficiency would be 3.2%.", "The remaining notes are on the crystal's structure and ground state.", "The magnetic order is undecided, since the lowest states are too close to rank with confidence."]}, "run_times": {"this_property": ["HSE06 single point with band energies (9 atoms, 24 k-points, bands at 3 k-points, spin-polarised): 23 s on 16 vCPUs (AMD EPYC).", "r²SCAN+U+rVV10 single point with independent-particle optics (9 atoms, 150 k-points, 75-point k-mesh for the optics, 106 bands, k·p interpolation between the k-points, spin-polarised): 1.9 min on 4 vCPUs (Intel Xeon).", "r²SCAN+U+rVV10 single point with independent-particle optics (9 atoms, 150 k-points, 1 k-point for the optics, 29 empty bands, spin-polarised): 2.4 min on 4 vCPUs (Intel Xeon).", "Together these used 23 vCPU-minutes."]}}